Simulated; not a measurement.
{"formula": "Fe3NiRh2", "space_group": "Cmmm", "property": "orbital make-up of the electronic states", "method": {"name": "r²SCAN, with Löwdin's projections of the states", "program": "our DFT code", "known_error": "In our tests on 61 crystals, our DFT code and VASP agreed within 0.05 eV on a centre and 1 point on a share nine times in ten, but another choice of orbitals often changes a share by 10 to 60% of itself, and typically moves a centre by 0.1 eV, or by 0.3 for an early metal's d and 0.7 for a metal's p."}, "notes": ["Our DFT code projects the states on free atoms' orbitals, made orthogonal by Löwdin's method, and our own script averages over energy, so counts and shares are approximate.", "A shell's centre is the mean energy of the middle 80% of its filled states, over all its element's atoms, and its marks are the means around their 10% and 90% points. Its count includes its share of the bonds, so a formally empty shell has one too.", "Energies are from the Fermi level, and states are counted down to −12 eV. A shell may have gaps between its marks, so its centre is a mean and needn't be a level. Weight in a distant band can pull a mark far out, and the centre too.", "Densities of states are of both spins, and are converged to about 5%, except beside narrow peaks and in dips. Those at the Fermi level are averaged over about 0.1 eV, so beside a steep edge they take in its tail.", "The rest of the states lies in shells that aren't named, such as most elements' outer s, or in no orbital, as between the atoms. Most metals' empty p shells aren't projected on, so their neighbours' counts and shares take in part of that weight.", "The remaining notes are on the crystal's structure and ground state.", "r²SCAN puts the magnetic metals Cr, Fe and Co too low in energy beside many of their compounds, so one that has been made can seem unstable, most of all where that element is among its competing phases.", "r²SCAN can give a metal moments that are too large, or that the real one lacks, and can choose the wrong order."], "caution": "The crystal's structure or ground state is in some doubt; see the notes after the results.", "structure": {"cell": {"a": 4.031, "b": 12.085, "c": 6.325}, "sites": [["Fe", "4k", 0, 0, 0.247], ["Fe", "8n", 0, 0.3303, 0.2434], ["Ni", "4i", 0, 0.1689, 0], ["Rh", "2b", 0.5, 0, 0], ["Rh", "2c", 0.5, 0, 0.5], ["Rh", "4j", 0, 0.1665, 0.5]], "relaxed_in": "r²SCAN", "starting_structure": "a calculated one from the Alexandria database"}, "values": {"filled_shells": {"Fe 3d": {"electrons_per_atom": 6.5, "centre_eV": -3.76, "lower_mark_eV": -5.6, "upper_mark_eV": -1.4}, "Ni 3d": {"electrons_per_atom": 8.8, "centre_eV": -2.62, "lower_mark_eV": -4.5, "upper_mark_eV": -1.3}, "Rh 4d": {"electrons_per_atom": 8.4, "centre_eV": -3.2, "lower_mark_eV": -5.5, "upper_mark_eV": -1.3}}, "states_at_the_fermi_level_per_eV_per_atom": 0.82, "mean_states_per_eV_per_atom_in_ranges_from_the_fermi_level": {"−1.5 to 0 eV": 0.66, "−0.3 to 0 eV": 0.72, "0 to 0.3 eV": 0.98, "0 to 1.5 eV": 1.11}, "shares_at_the_fermi_level_percent": {"Fe 3d": 58, "Ni 3d": 16, "Rh 4d": 14, "the rest": 11}, "states_at_the_fermi_level_per_eV_per_atom_of_its_element": {"Fe 3d": 0.96, "Ni 3d": 0.78, "Rh 4d": 0.35}}, "ground_state": {"method": "r²SCAN", "program": "our DFT code", "energy_above_hull_meV_per_atom": 79, "magnetic_order": "ferromagnetic"}, "notes_on_the_results": {"notes": ["Within 1.5 eV of the Fermi level the density of states, per eV and atom and averaged over about 0.1 eV, is highest (1.26) at the lower end of that range. Within 1.5 eV of the Fermi level it is lowest (0.26) at −0.75 eV.", "The remaining notes are on the crystal's structure and ground state.", "The crystal's relaxation moved far from the starting structure.", "The ground state leaves out spin–orbit coupling, which is strong on Rh, and can change or remove the moments, and with them the order and any gap."]}, "run_times": {"this_property": ["Our DFT code, r²SCAN single point with density of states (12 atoms, 486 k-points, 3,179-point k-mesh for the density of states, spin-polarised): 3.3 min on 16 vCPUs (Intel Xeon)."]}}